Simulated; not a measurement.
{"formula": "NaLa2TaO6", "space_group": "P2_1/c", "property": "elastic stiffness", "method": {"name": "r²SCAN, from the stresses under strains of about 1% with the atoms relaxed, at 0 K", "program": "dft", "known_error": "In our tests of r²SCAN on semiconductors and insulators without moments, the bulk modulus was typically 6% from the measured one (167 crystals), and the shear modulus 4%, mostly too high (57)."}, "notes": ["The constants are the independent ones, in Voigt's notation, with x along a and y in the plane of a and b.", "The first three moduli are a polycrystal's, as Hill's means of Reuss's and Voigt's bounds, and they give the sound speeds and the Debye temperature. The hydrostatic bulk modulus is a single crystal's, in the limit of zero pressure. The minimum conductivity is Cahill's estimate of what vibrations alone would carry in the same solid fully disordered, at high temperature, and isn't the crystal's.", "An elastically stable crystal can still have unstable vibrations.", "The values leave out spin–orbit coupling.", "The remaining notes are on the crystal's structure and ground state.", "In a wide-gap oxide of Ti, V, Nb, Ta, Mo or W, the gap in r²SCAN is typically 0 to 15% below the measured edge of absorption, by our tests."], "values": {"bulk_modulus_GPa": 109, "shear_modulus_GPa": 56.0, "young_modulus_GPa": 143, "poisson_ratio": 0.28, "elastically_stable": true, "elastic_constants_GPa": {"C11": 204, "C12": 85.3, "C13": 68.7, "C22": 175, "C23": 74.4, "C33": 154, "C44": 70.5, "C55": 57.8, "C66": 56.2, "C15": -3.0, "C25": -12.7, "C35": 8.1, "C46": -0.9}, "density_g_per_cm3": 6.91, "hydrostatic_bulk_modulus_GPa": 108, "bulk_modulus_bounds_GPa": [108, 110], "shear_modulus_bounds_GPa": [54.7, 57.2], "universal_anisotropy_index": 0.24, "bulk_over_shear_modulus": 1.95, "young_moduli_along_x_y_z_GPa": [154, 120, 113], "linear_compressibilities_along_x_y_z_per_TPa": [2.34, 2.86, 4.07], "longitudinal_sound_speed_km_per_s": 5.15, "transverse_sound_speed_km_per_s": 2.85, "mean_sound_speed_km_per_s": 3.17, "debye_temperature_K": 393, "minimum_lattice_thermal_conductivity_W_per_m_K": 1.0}, "structure": {"cell": {"a": 5.692, "b": 5.975, "c": 9.882, "beta": 124.32}, "sites": [["Na", "2a", 0, 0, 0], ["La", "4e", 0.2293, 0.0587, 0.7456], ["Ta", "2d", 0.5, 0, 0.5], ["O", "4e", 0.1634, 0.1753, 0.4489], ["O", "4e", 0.2615, 0.7226, 0.4304], ["O", "4e", 0.3884, 0.0521, 0.2718]], "relaxed_in": "r²SCAN", "starting_structure": "a calculated one from the Materials Project"}, "ground_state": {"method": "r²SCAN", "program": "dft", "energy_above_hull_meV_per_atom": 0, "magnetic_order": "none"}, "run_times": {"this_property": ["r²SCAN relaxation in a fixed cell for the elastic constants, 4 runs (20 atoms, 72 k-points): from 17 s (2 steps) to 78 s (5 steps) on 4 vCPUs, summing to 2.8 min.", "r²SCAN relaxation in a fixed cell for the elastic constants, 5 runs (20 atoms, 72 k-points): from 12 s (4 steps) to 1.9 min (6 steps) on 16 vCPUs (AMD EPYC), summing to 3.4 min.", "Together these used 65 vCPU-minutes."]}}